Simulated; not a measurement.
{"formula": "Ba2CaCuFe2F14", "space_group": "C2/c", "property": "dielectric response", "method": {"name": "r²SCAN+U (U = 2.5 eV on Fe) finite displacements for the vibrations and the Born charges, by forces and Berry phases, and HSE06 perturbation theory for the electronic permittivity, at 0 K, in its magnetic order", "program": "dft", "known_error": "In our tests of this method on magnetic insulators in which HSE06 gave a value, most of them with a U, the electronic permittivity was typically 5% from the measured one (12 crystals, whose mean errors reached 10%), and the static one typically 7% (15, many measured at room temperature, whose mean errors reached 21%)."}, "notes": ["Perturbation theory here doesn't take r²SCAN with spin, so the electronic permittivity is HSE06's, on the same structure.", "The indices and the reflectance, at normal incidence, hold well below the gap and above the vibrations, and the polarisability is by Clausius and Mossotti's relation. A single permittivity is a mean over directions, and the single index and the reflectance follow from the mean electronic permittivity. The principal indices are listed lowest first, and the birefringence is their spread.", "Tensors have x along a and y in the plane of a and b, and a Born tensor is that of the atom at its site's listed position, with a row for each direction of the field. An element's sites are numbered in the structure's order.", "The listed frequencies are harmonic, at Γ and transverse, with each degenerate set given once. Stability away from Γ wasn't calculated.", "The remaining notes are on the crystal's structure and ground state.", "r²SCAN+U can choose the wrong magnetic order, or give one to a crystal that really has none."], "caution": "The crystal's structure or ground state is in some doubt; see the notes after the results.", "structure": {"cell": {"a": 13.799, "b": 5.367, "c": 14.798, "beta": 91.51}, "sites": [["Ba", "8f", 0.1902, 0.4293, 0.1223], ["Ca", "4e", 0, 0.9173, 0.25], ["Cu", "4a", 0, 0, 0], ["Fe", "8f", 0.1202, 0.4722, 0.3761], ["F", "8f", 0.0095, 0.4279, 0.6551], ["F", "8f", 0.0513, 0.0649, 0.1157], ["F", "8f", 0.0838, 0.2892, 0.4835], ["F", "8f", 0.1225, 0.2008, 0.2907], ["F", "8f", 0.1369, 0.2348, 0.9547], ["F", "8f", 0.159, 0.302, 0.7774], ["F", "8f", 0.2465, 0.0905, 0.5953]], "relaxed_in": "r²SCAN+U (U = 2.5 eV on Fe)", "starting_structure": "a measured one from the Crystallography Open Database"}, "values": {"static_permittivity": 9.64, "electronic_permittivity": 2.4, "ionic_permittivity": 7.24, "refractive_index": 1.55, "principal_refractive_indices": [1.547, 1.548, 1.554], "birefringence": 0.007, "reflectance_below_the_gap": 0.046, "electronic_polarisability_Å3_per_formula_unit": 20.8, "static_permittivity_tensor": [[8.75, 0, 0.02], [0, 9.46, 0], [0.02, 0, 10.7]], "electronic_permittivity_tensor": [[2.4, 0, 0.01], [0, 2.39, 0], [0.01, 0, 2.41]], "born_charges_e": [{"site": "Ba", "mean": 2.7, "tensor": [[2.86, -0.04, -0.04], [-0.08, 2.63, -0.04], [0.03, 0.13, 2.61]]}, {"site": "Ca", "mean": 2.49, "tensor": [[2.15, 0, 0.11], [0, 2.62, 0], [0.11, 0, 2.71]]}, {"site": "Cu", "mean": 2.09, "tensor": [[1.99, -0.21, 0.13], [-0.1, 2.18, 0.15], [-0.05, 0.34, 2.11]]}, {"site": "Fe", "mean": 3.27, "tensor": [[3.27, 0.02, 0], [-0.02, 3.24, -0.03], [0.02, 0.03, 3.32]]}, {"site": "F1", "mean": -1.2, "tensor": [[-1.71, 0.13, -0.15], [0.11, -0.97, 0.19], [-0.16, 0.22, -0.91]]}, {"site": "F2", "mean": -1.13, "tensor": [[-0.96, -0.21, -0.1], [-0.22, -0.93, 0], [-0.1, -0.02, -1.49]]}, {"site": "F3", "mean": -1.12, "tensor": [[-0.93, -0.44, 0.2], [-0.44, -1.26, 0.32], [0.21, 0.32, -1.18]]}, {"site": "F4", "mean": -1.18, "tensor": [[-0.91, -0.11, -0.02], [-0.12, -1.36, -0.37], [-0.02, -0.38, -1.28]]}, {"site": "F5", "mean": -1.23, "tensor": [[-1.09, 0.03, 0.03], [-0.02, -1.35, 0.33], [0.04, 0.26, -1.25]]}, {"site": "F6", "mean": -1.23, "tensor": [[-1.08, 0.14, 0.08], [0.12, -1.16, -0.16], [0.08, -0.15, -1.44]]}, {"site": "F7", "mean": -1.18, "tensor": [[-1.51, 0.23, -0.13], [0.17, -1.23, -0.03], [-0.13, -0.02, -0.79]]}], "infrared_active_frequencies_cm-1": [45, 53, 64, 83, 86, 88, 95, 96, 111, 121, 126, 126, 130, 131, 135, 145, 149, 152, 152, 166, 175, 179, 187, 193, 195, 207, 209, 214, 221, 222, 234, 249, 254, 263, 279, 280, 283, 287, 291, 294, 303, 312, 334, 336, 350, 352, 381, 388, 399, 417, 450, 452, 474, 485, 506, 508, 515, 535, 535, 564], "permittivity_that_each_adds": [0.17, 0.18, 0.85, 0.31, 0.26, 0.01, 0.34, 0.46, 0.01, 0.09, 0.18, 0.56, 0.01, 0.73, 0.04, 0.24, 0.01, 0.02, 0.04, 0.07, 0.06, 0.04, 0.11, 0.23, 0.0, 0.0, 0.03, 0.09, 0.31, 0.14, 0.09, 0.14, 0.0, 0.0, 0.01, 0.13, 0.0, 0.28, 0.03, 0.04, 0.05, 0.03, 0.02, 0.12, 0.0, 0.03, 0.03, 0.0, 0.02, 0.03, 0.03, 0.16, 0.18, 0.0, 0.18, 0.01, 0.04, 0.01, 0.0, 0.0], "other_optical_frequencies_cm-1": [48, 52, 61, 65, 75, 80, 86, 92, 103, 105, 113, 124, 131, 136, 142, 147, 152, 157, 161, 169, 174, 180, 188, 190, 203, 204, 220, 229, 239, 248, 256, 264, 272, 280, 281, 290, 293, 306, 313, 315, 318, 339, 342, 353, 362, 386, 398, 417, 419, 454, 472, 512, 514, 524, 530, 539, 549], "highest_polar_longitudinal_frequency_cm-1": 589}, "ground_state": {"method": "r²SCAN+U", "program": "dft", "energy_above_hull_meV_per_atom": 0, "magnetic_order": "ferrimagnetic", "kind_of_order_is_decided_in_this_method": false}, "notes_on_the_results": {"notes": ["Of the 7.24 that the ions add to the mean permittivity, 0.85 comes from the vibration at 64 cm⁻¹ (kinetic energy 50% F and 38% Ba) and 0.73 from that at 131 cm⁻¹ (42% Ba, 40% F and 11% Cu). The lowest vibration that adds 0.1 or more is at 45 cm⁻¹ (38% F, 36% Ba and 16% Cu), and adds 0.17. The polar vibrations' mean frequency, weighted by what each adds and taken over inverse squares, is 104 cm⁻¹.", "The lowest optical vibration's kinetic energy is 38% F, 36% Ba and 16% Cu, and the highest one's 67% F, 18% Cu and 14% Fe.", "The structure's symmetry forbids piezoelectricity.", "For comparison, the crystal was relaxed again and calculated wholly in PBEsol, with a U of 7 eV on Cu and 3.5 eV on Fe. Its volume there is 0.8% smaller. Its gap on the k-mesh is then 2.96 eV. That gives a mean electronic permittivity of 2.70 and a static one of 11.2, with the lowest vibration at 44 cm⁻¹. That relaxation, and any run in PBEsol with phonons or Berry phases, count in this record's times, but not in its values.", "The remaining notes are on the crystal's structure and ground state.", "The magnetic order is undecided, since the lowest states are too close to rank with confidence.", "The crystal has moments on Cu, which has no U, and in our tests on such compounds the gap in r²SCAN+U was typically a third of HSE06's."]}, "run_times": {"this_property": ["r²SCAN+U finite-difference Γ-point phonons with their ground state (40 atoms, 30 k-points, spin-polarised): 1.9 h on 16 vCPUs (AMD EPYC).", "r²SCAN+U single point with Berry-phase polarisation, 61 runs (40 atoms, 72 k-points, spin-polarised): 6.6 to 13 min each on 16 vCPUs (AMD EPYC), summing to 11 h.", "HSE06 single point (40 atoms, 12 k-points, spin-polarised): 2.1 min on 16 vCPUs (AMD EPYC).", "HSE06 DFPT permittivity and Born charges with their ground state (40 atoms, 12 k-points, spin-polarised): 41 min on 32 vCPUs (AMD EPYC).", "PBEsol+U single point, 3 runs (40 atoms, spin-polarised): from 21 s (24 k-points) to 39 s (80 k-points) on 16 vCPUs (AMD EPYC), summing to 87 s.", "PBEsol+U search for the lowest filling of the orbitals (40 atoms, 9 k-points, spin-polarised, light settings): 52 s on 4 vCPUs (AMD EPYC).", "PBEsol+U relaxation (40 atoms, 24 k-points, spin-polarised, 5 steps): 42 s on 16 vCPUs (AMD EPYC).", "PBEsol+U single point with band energies, 2 runs (40 atoms, 80 k-points, spin-polarised): 80 s (bands at 43 k-points) and 93 s (bands at 53 k-points) on 16 vCPUs (AMD EPYC).", "PBEsol+U DFPT Γ-point phonons, permittivity and Born charges with their ground state (40 atoms, 24 k-points, spin-polarised): 2.2 h on 16 vCPUs (AMD EPYC).", "Together these used 261 vCPU-hours."]}}